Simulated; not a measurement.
{"series": "Core levels after a step on TiN(111), with a full layer of NH in the places of the next N: TiL₄ binds at N–H and loses L as HL", "what_changes": "the ligand L", "about": "These values are gathered from the members' own records, and the series may have further members that aren't given here. A pair of members is compared in the methods that have both. The methods disagree on it if two put it in opposite orders, each by more than any stated margin, and it's otherwise too close to tell if one is within that margin. Signs are counted likewise. A percentage is null where the mean size is within the margin. Agreement between methods doesn't show that they're right.", "quantities": [{"quantity": "Ti 2p3/2 binding energy from the Fermi level, in eV", "methods_and_checks": ["Plane-wave PAW DFT in VASP 6.6.1, as the difference of total energies with and without a core hole, corrected on a surface for the hole's periodic images. Each functional takes the same structure, which r²SCAN+rVV10 in our DFT code relaxed, mostly from a learned potential's proposal. Each element's binding energies are tied to one measured line, so the functionals' agreement on their size shows little, and it's their changes between members that test them. The runs have a frozen core, and on our test molecules r²SCAN's 2p shifts of Al, Si, P and S were on average 6 to 7% larger than all-electron PySCF's, by up to 0.6 eV, and some metals' were off by as large a share or more. A small shift whose initial- and final-state parts nearly cancel can be off by a larger one. A member with unlike atoms of an element gives the sort that its note names. Unless the quantity names an element, that atom can be of another element from one member to the next, as the one that binds comes first. Outside metals each face has its own zero, its vacuum level, so a change of binding energy between faces includes that of their potentials, and spectra wouldn't show it as it stands. Members can differ in their site and coverage, and their own records have the known errors."], "members": [{"member": "Cl", "note": "2p3/2 of Ti in Cl3Ti, bonded to 3 Cl, and to 3 N of the surface; its own record has a doubt; its sort is unchecked against measurements. The runs have no spin, and for such a Ti cases with and without spin compare poorly.", "RPBE": 455.74, "PBEsol": 455.69}, {"member": "F", "note": "2p3/2 of Ti in F3Ti, bonded to 3 F, and to N of the surface; its own record has a doubt; its sort is unchecked against measurements. The runs have no spin, and for such a Ti cases with and without spin compare poorly.", "RPBE": 456.25, "PBEsol": 456.21}, {"member": "I", "note": "The runs have no spin, and for such a Ti cases with and without spin compare poorly.", "RPBE": 455.34, "PBEsol": 455.3}, {"member": "OiPr", "note": "2p3/2 of Ti in C9H21O3Ti, bonded to 3 O, and to N of the surface; its own record has a doubt; its sort is unchecked against measurements. The runs have no spin, and for such a Ti cases with and without spin compare poorly.", "RPBE": 455.98, "PBEsol": 455.94}]}, {"quantity": "shift from the substrate's own line, of a surface atom that the species has changed, in eV", "methods_and_checks": ["Plane-wave PAW DFT in VASP 6.6.1, as the difference of total energies with and without a core hole, corrected on a surface for the hole's periodic images. Each functional takes the same structure, which r²SCAN+rVV10 in our DFT code relaxed, mostly from a learned potential's proposal. Each element's binding energies are tied to one measured line, so the functionals' agreement on their size shows little, and it's their changes between members that test them. The runs have a frozen core, and on our test molecules r²SCAN's 2p shifts of Al, Si, P and S were on average 6 to 7% larger than all-electron PySCF's, by up to 0.6 eV, and some metals' were off by as large a share or more. A small shift whose initial- and final-state parts nearly cancel can be off by a larger one. A member with unlike atoms of an element gives the sort that its note names. Unless the quantity names an element, that atom can be of another element from one member to the next, as the one that binds comes first. Outside metals each face has its own zero, its vacuum level, so a change of binding energy between faces includes that of their potentials, and spectra wouldn't show it as it stands. Members can differ in their site and coverage, and their own records have the known errors."], "members": [{"member": "Cl", "note": "1s of surface N bonded to 3 Ti, and to Ti of the species; its sort is unchecked against measurements", "r²SCAN": -1.15, "RPBE": -1.15, "PBEsol": -1.14}, {"member": "F", "note": "1s of surface N bonded to 3 Ti, and to Ti of the species; its sort is unchecked against measurements", "r²SCAN": -0.71, "RPBE": -0.75, "PBEsol": -0.74}, {"member": "I", "note": "1s of surface N bonded to 3 Ti, and to Ti of the species; its sort is unchecked against measurements", "r²SCAN": -1.07, "RPBE": -1.06, "PBEsol": -1.06}, {"member": "OiPr", "note": "1s of surface N bonded to 3 Ti, and to Ti of the species; its own record has a doubt; its sort is unchecked against measurements. With a hole in every cell the work function is under 2 eV, so the species probably draws too many electrons.", "r²SCAN": -0.96, "RPBE": -0.99, "PBEsol": -0.98}], "agreement": {"margin": 0.1, "all methods": {"on_each_member's_sign": {"agree": 4, "disagree": 0}, "on_each_pair's_order": {"agree": 4, "disagree": 0, "too_close_to_tell": 2}}, "RPBE against r²SCAN": {"on_each_member's_sign": {"agree": 4, "disagree": 0}, "on_each_pair's_order": {"agree": 4, "disagree": 0, "too_close_to_tell": 2}, "mean_difference": -0.015, "mean_absolute_difference_as_percent_of_the_mean_size": 2.1, "mean_absolute_difference_in_changes_between_members_as_percent_of_their_mean_size": 12.6}, "PBEsol against r²SCAN": {"on_each_member's_sign": {"agree": 4, "disagree": 0}, "on_each_pair's_order": {"agree": 4, "disagree": 0, "too_close_to_tell": 2}, "mean_difference": -0.0075, "mean_absolute_difference_as_percent_of_the_mean_size": 1.8, "mean_absolute_difference_in_changes_between_members_as_percent_of_their_mean_size": 10.5}}}]}